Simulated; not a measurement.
{"formula": "Li2B4O7", "space_group": "I4_1cd", "property": "orbital make-up of the electronic states", "method": {"name": "r²SCAN, with Löwdin's projections of the states", "program": "our DFT code", "known_error": "In our tests on 61 crystals, our DFT code and VASP agreed within 0.05 eV on a centre and 1 point on a share nine times in ten, but another choice of orbitals often changes a share by 10 to 60% of itself, and typically moves a centre by 0.1 eV, or by 0.3 for an early metal's d and 0.7 for a metal's p."}, "notes": ["Our DFT code projects the states on free atoms' orbitals, made orthogonal by Löwdin's method, and our own script averages over energy, so counts and shares are approximate.", "A shell's centre is the mean energy of the middle 80% of its filled states, over all its element's atoms, and its marks are the means around their 10% and 90% points. Its count includes its share of the bonds, so a formally empty shell has one too.", "What a shell has below the lowest energy that is counted, as in the 2s bands of N, O and F, is left out, so its count can be short.", "Energies are from the valence-band top, and states are counted down to −12 eV. A shell may have gaps between its marks, so its centre is a mean and needn't be a level. Weight in a distant band can pull a mark far out, and the centre too.", "The shares of the highest filled and the lowest empty state are means over any states that are degenerate with them. Those within 0.3 eV can differ, since a flatter band nearby can outweigh that state.", "The remaining notes are on the crystal's structure and ground state.", "The gap in r²SCAN is typically 20 to 30% too narrow, by our tests."], "caution": "Some of these results are doubtful; see the notes after them.", "values": {"filled_shells": {"B 2p": {"electrons_per_atom": 1.1, "centre_eV": -5.24, "lower_mark_eV": -7.7, "upper_mark_eV": -2.6}, "O 2p": {"electrons_per_atom": 5.0, "centre_eV": -3.29, "lower_mark_eV": -7.4, "upper_mark_eV": -0.8}}, "shares_within_0.3_eV_of_the_valence_band_top_percent": {"O 2p": 97, "B 2p": 1, "the rest": 1}, "shares_within_0.3_eV_of_the_conduction_band_bottom_percent": {"B 2p": 3, "O 2p": 3, "the rest": 94}, "shares_of_the_highest_filled_state_percent": {"O 2p": 98, "B 2p": 1, "the rest": 1}, "shares_of_the_lowest_empty_state_percent": {"B 2p": 2, "O 2p": 1, "the rest": 97}}, "structure": {"cell": {"a": 9.443, "c": 10.471}, "sites": [["Li", "16b", 0.1569, 0.1727, 0], ["B", "16b", 0.0521, 0.1128, 0.7409], ["B", "16b", 0.0853, 0.3317, 0.6093], ["O", "8a", 0, 0, 0.1613], ["O", "16b", 0.058, 0.3438, 0.089], ["O", "16b", 0.0689, 0.1778, 0.3134], ["O", "16b", 0.1362, 0.2193, 0.6753]], "relaxed_in": "r²SCAN", "starting_structure": "a measured one from the Crystallography Open Database"}, "ground_state": {"method": "r²SCAN", "program": "our DFT code", "energy_above_hull_meV_per_atom": 1, "magnetic_order": "none"}, "notes_on_the_results": {"notes": ["The rest of the states lies in shells that aren't named, such as most elements' outer s, or in no orbital, as between the atoms. At the conduction-band bottom it is so large that the named shells are a poor description. Most metals' empty p shells aren't projected on, so their neighbours' counts and shares take in part of that weight.", "The remaining notes are on the crystal's structure and ground state.", "Learned potentials relaxed some other structures of this formula and put them higher, and DFT didn't calculate them, so one may still be lower."]}, "run_times": {"this_property": ["Our DFT code, r²SCAN single point with density of states (52 atoms, 4×4×4 k-mesh, 9×9×9 k-mesh for the density of states): 1.8 min on 16 vCPUs (AMD EPYC)."]}}